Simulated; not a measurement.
{"subject": "A step of wet etching: the Si–N bond of Si(OH)–NH at a corner of the cage Si₄(NH)₆, whose other corners bear H, attacked in water by H₃O⁺ (hydrolysis), with 3 further water molecules", "context": "The cluster is a free molecule that stands for one site of silicon nitride, with no lattice to hold it. The etchant is met in acid baths. Clusters and etchants are crossed systematically, so this needn't be a workable etch, and one step's rate isn't a film's etch rate.", "cluster_smiles": "O[Si:1]12N[SiH]3N[SiH](N[SiH](N3)[NH:2]1)N2", "etchant_smiles": "[OH3+:3]", "numbered_atoms": "1 is the centre, 2 leaves it, and 3 or an atom like it attacks. Protons on N, O, S and halogens are free to move, so the names are of the starting forms.", "total_charge": 1, "method": {"search": "A learned potential (OrbMol-v2), with a correction for the solvent that we fitted to DFT, searched at random for the complexes, intermediates and saddles, with protons passing directly or by way of the other molecules. It kept only paths on which the named etchant breaks the named bond, though a water may bind the centre too, and which leave the cluster's other bonds whole. So an attack by another of the molecules, on another bond or on a capping group may be faster. Most of that search ran on a quicker network that we taught to copy the potential, which then refined the lowest. All structures are closed shells, so no path by way of radicals, or of the solid's own electrons and holes, was searched.", "structures_and_vibrations": "B3LYP-D4 in PySCF, in a C-PCM continuum of water with SMD's radii (but at least 2 Å for metals), then converged the lowest candidates, followed each saddle downhill to both its ends by relaxations in short steps, and gave the vibrations, by differences of its forces. Its basis is def2-SVP on H to F, and def2-TZVP on heavier atoms without the main groups' f functions, with diffuse functions on N, chalcogens and halogens. Every structure, vibration and energy here is from DFT or beyond. ", "energies": "Final energies are single points by PySCF, in the def2-TZVPD basis with density fitting, in SMD's continuum of water at 25 °C, with SMD18's radii for Br and I and at least 2 Å for each metal. Elements past Kr have def2's scalar-relativistic core potentials, and there is no other relativity, no spin–orbit coupling and no counterpoise correction. The second continuum is C-PCM, with 1.2 times the van der Waals radii (1.32 Å for H, and at least 2.4 Å for metals) and no surface tensions. The values in a vacuum are on the same structures. There most ions with two or more negative charges don't bind their last electrons, which only the basis holds in. CCSD(T) is a composite estimate of its basis limit in a vacuum, with ωB97M-V's solvation energy added: Hartree–Fock in quadruple zeta, MP2's correlation extrapolated from triple and quadruple zeta (both by PySCF), and Psi4's DLPNO-CCSD(T) less its local MP2 in triple zeta, with its normal cut-offs, but for a tight one on pairs and looser ones on triples. The bases are jun-cc-pV(n+d)Z for H, B to F and Al to Cl, cc-pwCVnZ for the d block, and aug-cc-pwCVnZ less its highest diffuse shell for the heavier p block, with core potentials from Cu on. The d block's outer cores and the heavier p block's d shells are correlated, and other cores are frozen. On 14 small reactions of ours, the local approximation was 0.014 eV (0.6% of their mean size) from canonical CCSD(T) on average, and at most 0.04 eV (3%), and bound every complex a little too weakly.", "charges_and_bond_orders": "Charges, Wiberg's bond orders (both in intrinsic atomic orbitals) and frontier levels are ωB97M-V's in SMD. Atoms are numbered by their lines in that point's own structure, and angles are in degrees.", "free_energies": "A free energy adds to each method's energy the zero-point and thermal terms of a rigid rotor and harmonic oscillator, with Grimme's free-rotor entropy for soft modes, at 1 mol/L. Each state is the lowest arrangement that was found for it, with no symmetry number or entropy of conformers, so values are for one bond. Changes of conformer and of hydrogen bonds, the moves of protons away from an intermediate's centre or within the reactants' and products' complexes, and a metal's uptake of water are all taken to be fast.", "barriers_and_rates": "The barrier is the largest rise in free energy along the path, from the separate reactants, their complex, or any intermediate that is reached before that rise's top. B3LYP-D4, with estimated thermal terms, judges which minima off the path are so reached. But where such a minimum seemed deep enough to raise the barrier, and its way in lay within about 30 kJ/mol of that top, ωB97M-V at 25 °C settles it for all methods. Every method's barrier is along the path that is lowest by ωB97M-V, which needn't be its own lowest. Rates are Eyring's, with no tunnelling or recrossing. The continuum is that of pure water at 25 °C at every temperature, which is a rough stand-in for a hot or concentrated bath, and its own entropy is counted in the energy. Bringing molecules together costs a gas's entropy here, so a barrier from the separate reactants probably grows too fast with temperature, by roughly 15 kJ/mol in 100 K, and these rates give no reliable activation energy."}, "known_errors": "These calculations missed their check against measurements, in every method. On 31 measured rates of molecules in water, ωB97M-V's barriers are 13 kJ/mol (17%) off on average, which is over a hundredfold in rate. It orders 49 of 53 clearly different pairs of molecules' rates rightly, but its differences are about as far off as the measured ones are large. Against 19 etch rates of Si, Ge and their compounds, each taken as one site's barrier, it's 27 kJ/mol (30%) off, and orders only 16 of 21 clear pairs rightly, so it doesn't predict selectivities. Its 22 activation energies are 30 kJ/mol (51%) too low on average. No molecule tested an oxidation, fluoride's attack on Si, or any bond of Si or Ge but Si–O, and nothing tested HfO₂, ZrO₂, a low-k film or any III–V compound but AlN. For Si–N bonds, ωB97M-V's barriers are 38 kJ/mol (40%) too low on average against six etch rates of silicon nitride, and they wrongly make it faster than silica in dilute HF. Water's own path also runs in such a bath, so a barrier above water's doesn't mean that this etchant slows the step. In our own tests, three new searches in place of the one, with an earlier and less thorough way of following them up, moved 102 barriers by 4 kJ/mol (6%) on average, 13 of them by over 10, and by at most 26. Converging and vibrating the structures again in a triple-zeta basis on every atom moved 21 smaller cases' barriers by 1.2 kJ/mol (1.4%) on average, and by at most 4. The forces leave out the grid's response. Adding it, on a finer grid, moved 34 structures' free energies by 0.3 kJ/mol on average (0.4% of a typical barrier), and by at most 3.", "separate_reactants": {"about": "The zero of every level is the cluster alone at 1 mol/L, and the etchant together with its waters at 1 mol/L, each in the continuum.", "cluster": {"centre": "Si2", "centre's_charge": 1.79, "centre's_neighbours": [{"atoms": "Si2–N10", "group": "NH(Si), which leaves", "length_ang": 1.742, "bond_order": 0.73, "charge": -1.21, "hydrogen_bonds_accepted": 0}, {"atoms": "Si2–O1", "group": "OH", "length_ang": 1.64, "bond_order": 0.78, "charge": -0.89, "hydrogen_bonds_accepted": 0, "angle_from_the_leaving_atom": 107}, {"atoms": "Si2–N3", "group": "NH(Si)", "length_ang": 1.741, "bond_order": 0.74, "charge": -1.21, "hydrogen_bonds_accepted": 0, "angle_from_the_leaving_atom": 109}, {"atoms": "Si2–N11", "group": "NH(Si)", "length_ang": 1.732, "bond_order": 0.76, "charge": -1.21, "hydrogen_bonds_accepted": 0, "angle_from_the_leaving_atom": 107}], "highest_filled_eV": -9.28, "lowest_empty_eV": 0.709}, "etchant_with_its_waters": {"molecules": "H₃O⁺ + 3 H₂O", "highest_filled_eV": -12.24, "imaginary_modes_counted_as_real_per_cm": ["30i"]}}, "mechanism": "associative: the centre takes a new group, and the bond breaks afterwards", "lowest_path_found": [{"point": "the reactants' complex", "molecules": "Si₄H₁₁N₆O⁺ + 4 H₂O", "free_energy_at_25_C_kJ_per_mol": {"ωB97M-V": -16.8, "PBE0-D3(BJ)": -25.1, "r²SCAN-D4": -21.2, "LC-ωPBE-D3(BJ)": -18.7, "ωB97M-V in C-PCM": -22.9}, "energy_without_thermal_terms_by_ωB97M-V_kJ_per_mol": -92.2, "centre": "Si2", "centre's_charge": 1.81, "centre's_neighbours": [{"atoms": "Si2–N10", "group": "NH₂(Si), which leaves", "length_ang": 1.876, "bond_order": 0.5, "charge": -0.97, "hydrogen_bonds_accepted": 0}, {"atoms": "Si2–O1", "group": "OH", "length_ang": 1.61, "bond_order": 0.86, "charge": -0.9, "hydrogen_bonds_accepted": 0, "angle_from_the_leaving_atom": 107}, {"atoms": "Si2–N3", "group": "NH(Si)", "length_ang": 1.701, "bond_order": 0.81, "charge": -1.21, "hydrogen_bonds_accepted": 0, "angle_from_the_leaving_atom": 104}, {"atoms": "Si2–N11", "group": "NH(Si)", "length_ang": 1.705, "bond_order": 0.83, "charge": -1.19, "hydrogen_bonds_accepted": 0, "angle_from_the_leaving_atom": 103}]}, {"point": "saddle 1", "what": "Between the two ends of its descents, Si2–O14 forms.", "unstable_mode_per_cm": "98i", "that_mode_mostly_changes": ["Si2–O14"], "free_energy_at_25_C_kJ_per_mol": {"ωB97M-V": 2.3, "PBE0-D3(BJ)": -0.4, "r²SCAN-D4": 0.8, "LC-ωPBE-D3(BJ)": -1.5, "ωB97M-V in C-PCM": 2.0}, "energy_without_thermal_terms_by_ωB97M-V_kJ_per_mol": -75.3, "centre": "Si2", "centre's_charge": 1.77, "centre's_neighbours": [{"atoms": "Si2–N10", "group": "NH₂(Si), which leaves", "length_ang": 1.912, "bond_order": 0.51, "charge": -0.95, "hydrogen_bonds_accepted": 0}, {"atoms": "Si2–O1", "group": "OH", "length_ang": 1.617, "bond_order": 0.84, "charge": -0.91, "hydrogen_bonds_accepted": 0, "angle_from_the_leaving_atom": 100}, {"atoms": "Si2–N3", "group": "NH(Si)", "length_ang": 1.716, "bond_order": 0.8, "charge": -1.19, "hydrogen_bonds_accepted": 0, "angle_from_the_leaving_atom": 97}, {"atoms": "Si2–N11", "group": "NH(Si)", "length_ang": 1.739, "bond_order": 0.74, "charge": -1.18, "hydrogen_bonds_accepted": 1, "angle_from_the_leaving_atom": 96}, {"atoms": "Si2–O14", "group": "OH₂", "length_ang": 2.447, "bond_order": 0.16, "charge": -0.76, "hydrogen_bonds_accepted": 0, "angle_from_the_leaving_atom": 178}]}, {"point": "intermediate 1", "what": "an adduct", "molecules": "Si₄H₁₃N₆O₂⁺ + 3 H₂O", "free_energy_at_25_C_kJ_per_mol": {"ωB97M-V": -11.3, "PBE0-D3(BJ)": -15.2, "r²SCAN-D4": -15.5, "LC-ωPBE-D3(BJ)": -15.9, "ωB97M-V in C-PCM": -18.4}, "energy_without_thermal_terms_by_ωB97M-V_kJ_per_mol": -87.8, "centre": "Si2", "centre's_charge": 1.77, "centre's_neighbours": [{"atoms": "Si2–N10", "group": "NH₂(Si), which leaves", "length_ang": 2.05, "bond_order": 0.4, "charge": -0.95, "hydrogen_bonds_accepted": 0}, {"atoms": "Si2–O1", "group": "OH", "length_ang": 1.657, "bond_order": 0.77, "charge": -0.91, "hydrogen_bonds_accepted": 0, "angle_from_the_leaving_atom": 84}, {"atoms": "Si2–N3", "group": "NH(Si)", "length_ang": 1.743, "bond_order": 0.74, "charge": -1.2, "hydrogen_bonds_accepted": 0, "angle_from_the_leaving_atom": 91}, {"atoms": "Si2–N11", "group": "NH(Si)", "length_ang": 1.742, "bond_order": 0.74, "charge": -1.2, "hydrogen_bonds_accepted": 0, "angle_from_the_leaving_atom": 91}, {"atoms": "Si2–O13", "group": "OH₂", "length_ang": 1.887, "bond_order": 0.43, "charge": -0.71, "hydrogen_bonds_accepted": 0, "angle_from_the_leaving_atom": 173}]}, {"point": "saddle 2", "what": "Between the two ends of its descents, Si2–N10 breaks and H34 moves from O13 to O15.", "unstable_mode_per_cm": "138i", "that_mode_mostly_changes": ["Si2–N10"], "free_energy_at_25_C_kJ_per_mol": {"ωB97M-V": -11.5, "PBE0-D3(BJ)": -15.7, "r²SCAN-D4": -18.0, "LC-ωPBE-D3(BJ)": -15.1, "ωB97M-V in C-PCM": -18.3}, "energy_without_thermal_terms_by_ωB97M-V_kJ_per_mol": -79.1, "note": "By ωB97M-V, with the thermal terms, it lies under a neighbouring minimum, and so is no barrier from that side.", "centre": "Si2", "centre's_charge": 1.79, "centre's_neighbours": [{"atoms": "Si2–N10", "group": "NH₂(Si), which leaves", "length_ang": 2.351, "bond_order": 0.25, "charge": -0.98, "hydrogen_bonds_accepted": 0}, {"atoms": "Si2–O1", "group": "OH", "length_ang": 1.651, "bond_order": 0.77, "charge": -0.89, "hydrogen_bonds_accepted": 0, "angle_from_the_leaving_atom": 83}, {"atoms": "Si2–N3", "group": "NH(Si)", "length_ang": 1.728, "bond_order": 0.76, "charge": -1.2, "hydrogen_bonds_accepted": 0, "angle_from_the_leaving_atom": 87}, {"atoms": "Si2–N11", "group": "NH(Si)", "length_ang": 1.724, "bond_order": 0.77, "charge": -1.2, "hydrogen_bonds_accepted": 0, "angle_from_the_leaving_atom": 87}, {"atoms": "Si2–O13", "group": "OH₂", "length_ang": 1.785, "bond_order": 0.5, "charge": -0.72, "hydrogen_bonds_accepted": 0, "angle_from_the_leaving_atom": 171}], "other_changing_bonds": [{"atoms": "O13–H34", "length_ang": 1.035, "bond_order": 0.62}, {"atoms": "O15–H34", "length_ang": 1.492, "bond_order": 0.21}], "other_imaginary_modes_counted_as_real_per_cm": ["51i"]}, {"point": "the products' complex", "molecules": "Si₄H₁₃N₆O₂⁺ + 3 H₂O", "free_energy_at_25_C_kJ_per_mol": {"ωB97M-V": -120.4, "PBE0-D3(BJ)": -126.0, "r²SCAN-D4": -130.3, "LC-ωPBE-D3(BJ)": -123.2, "ωB97M-V in C-PCM": -130.1}, "energy_without_thermal_terms_by_ωB97M-V_kJ_per_mol": -185.7, "centre": "Si2", "centre's_charge": 1.85, "centre's_neighbours": [{"atoms": "Si2–N10", "group": "NH₃(Si), which leaves", "length_ang": 4.944, "bond_order": 0, "charge": -0.8, "hydrogen_bonds_accepted": 0}, {"atoms": "Si2–O1", "group": "OH", "length_ang": 1.634, "bond_order": 0.79, "charge": -0.93, "hydrogen_bonds_accepted": 0}, {"atoms": "Si2–N3", "group": "NH(Si)", "length_ang": 1.717, "bond_order": 0.77, "charge": -1.2, "hydrogen_bonds_accepted": 0}, {"atoms": "Si2–N11", "group": "NH(Si)", "length_ang": 1.716, "bond_order": 0.76, "charge": -1.21, "hydrogen_bonds_accepted": 0}, {"atoms": "Si2–O15", "group": "OH", "length_ang": 1.661, "bond_order": 0.7, "charge": -0.88, "hydrogen_bonds_accepted": 1}]}], "barrier": {"at_25_C_kJ_per_mol": {"ωB97M-V": 19.0, "PBE0-D3(BJ)": 24.7, "r²SCAN-D4": 22.0, "LC-ωPBE-D3(BJ)": 17.2, "ωB97M-V in C-PCM": 24.8}, "range_over_the_methods_kJ_per_mol": 7.6, "that_range_as_percent_of_ωB97M-V's_barrier": 40, "by_ωB97M-V_it_runs": "from the reactants' complex to saddle 1", "its_parts_by_ωB97M-V_kJ_per_mol": {"energy_in_a_vacuum": 50.0, "the_continuum": -33.1, "zero_point_energy": 1.1, "thermal_enthalpy": -1.0, "minus_T_times_entropy": 2.1}, "the_same_rise_by_the_structures'_B3LYP-D4_kJ_per_mol": 26.4}, "rates": [{"celsius": 25, "barrier_by_ωB97M-V_kJ_per_mol": 19.0, "log10_of_the_rate_per_second_with_1_mol_per_L_of_etchant": {"ωB97M-V": 9.5, "PBE0-D3(BJ)": 8.5, "r²SCAN-D4": 8.9, "LC-ωPBE-D3(BJ)": 9.8, "ωB97M-V in C-PCM": 8.4}, "log10_of_the_dilute_rate_constant_from_the_separate_reactants_by_ωB97M-V_L_per_mol_s": "so high that the reactants' meeting would limit it"}, {"celsius": 80, "barrier_by_ωB97M-V_kJ_per_mol": 19.4, "log10_of_the_rate_per_second_with_1_mol_per_L_of_etchant": {"ωB97M-V": 10.0, "PBE0-D3(BJ)": 9.2, "r²SCAN-D4": 9.5, "LC-ωPBE-D3(BJ)": 10.3, "ωB97M-V in C-PCM": 9.1}}, {"celsius": 160, "barrier_by_ωB97M-V_kJ_per_mol": 29.9, "log10_of_the_rate_per_second_with_1_mol_per_L_of_etchant": {"ωB97M-V": 9.3, "PBE0-D3(BJ)": 9.7, "r²SCAN-D4": 9.5, "LC-ωPBE-D3(BJ)": 9.8, "ωB97M-V in C-PCM": 9.4}}], "net_reaction": {"about": "That bond's reaction with the neutral reagent, between separate molecules in the continuum with no explicit water, each at 1 mol/L but for water, which is pure. Against eight measured equilibria, ωB97M-V's net reactions are 28 kJ/mol (109%) too favourable for the four in which HF replaces a borate's OH, and 6 (47%) off on average for the rest.", "smiles": "O + O[Si]12N[SiH]3N[SiH](N[SiH](N3)N1)N2 >> N[SiH]1N[SiH]2N[SiH](N1)N[Si](O)(O)N2", "free_energy_at_25_C_kJ_per_mol": {"ωB97M-V": -84.5, "PBE0-D3(BJ)": -87.7, "r²SCAN-D4": -95.3, "LC-ωPBE-D3(BJ)": -83.0, "CCSD(T)": -85.6, "ωB97M-V in C-PCM": -86.7}, "energy_without_thermal_terms_by_ωB97M-V_kJ_per_mol": -116.7}, "other_saddles_or_held_points": {"about": "These are the structures' own B3LYP-D4 energies, with no thermal terms, above the reactants' complex. None is on the paths above.", "list": [{"between": ["the products' complex", "an adduct"], "is_a_saddle": true, "energy_kJ_per_mol": 30.0, "changing_bonds_ang": ["Si–N 2.32", "O–H 1.42", "O–H 1.06"]}, {"between": ["intermediate 1", "an adduct"], "is_a_saddle": true, "energy_kJ_per_mol": 31.2, "changing_bonds_ang": ["Si–N 2.12", "O–H 1.13", "O–H 1.29"]}, {"between": ["the reactants' complex", "an adduct"], "is_a_saddle": true, "energy_kJ_per_mol": 38.7, "changing_bonds_ang": ["Si–O 1.87", "O–H 1.23", "O–H 1.20"]}]}, "starts_in_the_search": 10455, "series": ["SiR with three bridges to the cage Si₄(NH)₆, in which what changes is the group R on the centre", "Si(OH)–NH at a corner of the cage Si₄(NH)₆, whose other corners bear H with each etchant"], "structures_ang": {"the separate cluster": ["O -0.471 0.490 3.130", "Si -0.178 0.280 1.530", "N -0.649 1.654 0.571", "Si -0.497 1.411 -1.148", "N 1.178 1.017 -1.428", "Si 1.766 -0.372 -0.566", "N 0.740 -1.706 -1.033", "Si -0.952 -1.467 -0.688", "N -1.400 -0.021 -1.558", "N -1.098 -1.107 1.015", "N 1.479 -0.026 1.129", "H -0.123 1.284 3.564", "H -1.540 2.064 0.862", "H -0.935 2.589 -1.921", "H 1.811 1.819 -1.364", "H 3.190 -0.665 -0.810", "H 1.114 -2.621 -0.771", "H -1.772 -2.630 -1.077", "H -1.519 -0.163 -2.565", "H -2.061 -1.134 1.363", "H 1.919 -0.696 1.766"], "the reactants' complex": ["O -0.855 2.242 -1.457", "Si 0.328 1.356 -0.818", "N 0.277 1.113 0.865", "Si 1.488 0.079 1.559", "N 3.016 0.662 0.977", "Si 3.214 0.784 -0.746", "N 2.886 -0.802 -1.402", "Si 1.422 -1.549 -0.909", "N 1.194 -1.490 0.812", "N 0.154 -0.376 -1.518", "N 1.901 1.797 -1.306", "O -1.604 -1.912 1.463", "O -3.208 1.407 -0.544", "O -2.482 -1.278 -1.094", "O -2.513 0.640 1.955", "H -1.791 2.029 -1.172", "H -0.660 1.068 1.284", "H 1.409 0.000 3.024", "H 3.379 1.464 1.501", "H 4.530 1.294 -1.154", "H 3.686 -1.421 -1.551", "H 1.208 -2.885 -1.475", "H 1.646 -2.276 1.291", "H 0.234 -0.320 -2.544", "H 1.979 2.117 -2.276", "H -0.820 -0.748 -1.347", "H -0.634 -1.865 1.282", "H -1.745 -2.715 1.986", "H -3.090 1.225 0.424", "H -4.035 1.904 -0.638", "H -2.907 -0.401 -0.992", "H -2.329 -1.591 -0.175", "H -2.283 -0.319 1.913", "H -2.997 0.769 2.784"], "saddle 1": ["O -1.877 0.254 1.790", "Si -0.517 0.281 0.913", "N 0.846 1.152 1.488", "Si 2.160 1.422 0.384", "N 2.475 -0.118 -0.398", "Si 1.153 -0.853 -1.275", "N 0.611 0.337 -2.420", "Si 0.239 1.879 -1.781", "N 1.568 2.465 -0.877", "N -1.022 1.500 -0.471", "N -0.158 -1.061 -0.133", "O -2.620 -1.423 -1.613", "O 2.739 -1.875 1.898", "O 0.197 -1.228 2.703", "O -4.056 -0.100 0.310", "H -2.741 0.174 1.288", "H 1.122 0.930 2.445", "H 3.345 1.964 1.064", "H 3.350 -0.118 -0.934", "H 1.526 -2.127 -1.905", "H 0.011 0.007 -3.180", "H -0.358 2.830 -2.725", "H 1.563 3.468 -0.675", "H -1.305 2.373 -0.005", "H -0.101 -1.944 0.380", "H -2.834 -2.365 -1.690", "H -1.745 -1.394 -1.156", "H -1.883 1.142 -0.908", "H 2.751 -1.335 1.072", "H 2.917 -2.783 1.611", "H -0.374 -1.998 2.841", "H 1.092 -1.587 2.479", "H -3.651 -0.584 -0.453", "H -4.424 0.715 -0.066"], "intermediate 1": ["O -1.635 2.115 0.733", "Si -0.619 0.860 0.361", "N -1.128 -0.555 -0.520", "Si -0.499 -2.115 -0.117", "N 1.230 -1.942 0.154", "Si 1.722 -0.761 1.360", "N 0.978 -1.331 2.827", "Si -0.724 -1.539 2.726", "N -1.114 -2.605 1.437", "N -1.305 0.071 2.124", "N 1.031 0.759 0.911", "O 2.499 -1.363 -2.287", "O -0.094 1.777 -1.202", "O -1.731 3.849 -1.498", "O 0.990 0.642 -3.227", "H -1.758 2.830 0.078", "H -1.247 -0.403 -1.522", "H -0.803 -3.098 -1.171", "H 1.657 -2.855 0.347", "H 3.186 -0.666 1.478", "H 1.332 -0.951 3.708", "H -1.369 -1.874 4.004", "H -2.055 -3.004 1.459", "H -2.325 0.068 2.009", "H 1.667 1.361 0.386", "H 3.403 -1.082 -2.079", "H 1.568 -0.109 -2.914", "H -1.116 0.807 2.814", "H -0.637 2.546 -1.515", "H -1.361 4.746 -1.532", "H 2.076 -1.560 -1.407", "H -2.479 3.848 -2.115", "H 0.328 0.234 -3.806", "H 0.329 1.300 -2.003"], "saddle 2": ["O -2.663 0.937 -0.001", "Si -1.078 0.475 -0.014", "N -0.565 -0.947 -0.851", "Si 0.634 -2.026 -0.223", "N 1.879 -1.029 0.515", "Si 1.345 0.076 1.773", "N 0.687 -0.976 2.989", "Si -0.556 -2.040 2.447", "N 0.012 -2.958 1.103", "N -1.766 -0.950 1.726", "N 0.115 1.075 1.078", "O 3.200 0.345 -1.537", "O -0.782 1.686 -1.291", "O -2.508 2.201 -3.161", "O 1.506 2.305 -2.167", "H -3.295 0.456 0.547", "H -0.543 -0.836 -1.867", "H 1.161 -2.883 -1.298", "H 2.640 -1.620 0.867", "H 2.439 0.909 2.300", "H 0.565 -0.587 3.927", "H -1.105 -2.880 3.527", "H -0.524 -3.798 0.876", "H -2.552 -1.466 1.318", "H 0.376 2.050 0.929", "H 4.055 0.633 -1.183", "H 1.810 3.128 -1.754", "H -2.161 -0.295 2.409", "H -1.473 1.867 -2.011", "H -2.546 1.491 -3.823", "H 2.750 -0.132 -0.785", "H -3.411 2.260 -2.810", "H 2.185 1.613 -1.923", "H 0.167 1.917 -1.633"], "the products' complex": ["O -0.614 -2.382 -2.224", "Si -0.331 -1.578 -0.830", "N 1.113 -0.653 -0.744", "Si 1.401 1.029 -0.504", "N -0.129 1.783 -0.860", "Si -1.459 1.131 0.064", "N -0.968 1.292 1.729", "Si 0.585 1.571 2.373", "N 1.757 1.450 1.147", "N 0.887 0.230 3.608", "N -1.613 -0.499 -0.463", "O -1.342 -0.943 -4.361", "O -0.717 1.593 -3.631", "O 1.312 -2.302 2.553", "O -0.118 -2.795 0.280", "H -0.905 -1.855 -3.019", "H 1.956 -1.228 -0.667", "H 2.516 1.518 -1.334", "H -0.067 2.804 -0.793", "H -2.730 1.841 -0.153", "H -1.705 1.139 2.422", "H 0.723 2.768 3.222", "H 2.726 1.659 1.394", "H 1.750 0.394 4.145", "H 0.987 -0.728 3.172", "H -2.561 -0.851 -0.601", "H -2.298 -0.960 -4.519", "H -1.134 -0.003 -4.117", "H 0.076 1.918 -4.085", "H -0.496 1.638 -2.664", "H 1.128 -2.993 3.207", "H 0.131 0.164 4.304", "H -0.635 -3.609 0.192", "H 0.774 -2.541 1.761"]}, "run_times": ["search by a learned potential (OrbMol-v2) plus a model of solvation (34 atoms): 1,251 s on 32 vCPUs (Intel Xeon).", "convergence of saddles, with the descents to their ends, by B3LYP-D4 in C-PCM water, in PySCF, 6 runs (34 atoms): 1,484 to 3,449 s each on 16 vCPUs (AMD EPYC, Intel Xeon).", "relaxation of the lowest candidates by B3LYP-D4 in C-PCM water, in PySCF, 3 runs (34 atoms): 573 to 818 s each on 16 vCPUs (AMD EPYC, Intel Xeon).", "vibrations by B3LYP-D4 in C-PCM water, in PySCF, 5 runs (34 atoms): 1,146 to 1,652 s each on 32 vCPUs (AMD EPYC, Intel Xeon).", "search by a learned potential (OrbMol-v2) plus a model of solvation, 3 runs (13 to 24 atoms): 135 to 310 s each on 16 vCPUs (AMD EPYC).", "relaxation of the lowest candidates by B3LYP-D4 in C-PCM water, in PySCF, 2 runs (21 to 24 atoms): 294 to 392 s each on 8 vCPUs (AMD EPYC, Intel Xeon).", "vibrations by B3LYP-D4 in C-PCM water, in PySCF, 2 runs (21 to 24 atoms): 595 to 864 s each on 16 vCPUs (AMD EPYC, Intel Xeon).", "relaxation of the lowest candidates by B3LYP-D4 in C-PCM water, in PySCF, 2 runs (3 to 13 atoms): 17 to 107 s each on 4 vCPUs (AMD EPYC).", "vibrations by B3LYP-D4 in C-PCM water, in PySCF, 2 runs (3 to 13 atoms): 7 to 149 s each on 4 vCPUs (AMD EPYC, Intel Xeon).", "search by a learned potential (OrbMol-v2) plus a model of solvation (3 atoms): 10 s on 4 vCPUs (AMD EPYC).", "def2-TZVPD single points in PySCF, in four functionals in SMD water, and in ωB97M-V also in C-PCM and a vacuum, 5 runs (34 atoms): 675 to 1,128 s each on 8 vCPUs (AMD EPYC, Intel Xeon).", "def2-TZVPD single points in PySCF, in four functionals in SMD water, and in ωB97M-V also in C-PCM and a vacuum, 4 runs (3 to 24 atoms): 18 to 1,013 s each on 4 vCPUs (AMD EPYC)."]}